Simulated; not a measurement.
{"property": "migration barrier of a dopant or an impurity", "host": "GaSb", "host_structure": "zinc-blende", "guest": "V", "defect": "interstitial V", "charge": 2, "unpaired_electrons": 3, "choice_of_charge": "A rough first look in r²SCAN tried the charges +2, +1 and 0, and set aside 0, for which it had no lowest form that held its carriers. This one was taken as the lowest of the rest over part of the gap. It needn't be the stable one at a given Fermi level.", "definition": "The highest point of the lowest path that was found on which the guest can travel without end in at least one direction, counted from the defect's lowest form (a form is a relaxed local minimum), at a fixed charge and spin. As for diffusion in equilibrium, the path needn't pass through that form, though a guest that starts there has to get out of it first. The guest may take a host atom's site while that atom stays beside it (within 3.3 Å for the lowest form, unless the path has a lower one, and about 4.7 Å on the way, or 0.3 Å more in the larger cell). It leaves out the energy to form the defect, and any trapping at others.", "method": "Plane-wave PAW DFT in our DFT code, on the host's r²SCAN lattice, with the supercell fixed and all atoms free. Forms were relaxed from many starts and joined by climbing-image elastic bands, in r²SCAN at 420 eV, in 64 sites with 2×2×2 k-points. The search then went on from its low forms and hops in 128 sites with one mean-value k-point. In all it took 56 relaxations and 17 bands in r²SCAN. r²SCAN's barrier is from single points on the deciding structures, at 520 eV with 2×2×2 k-points. HSE06's adds to each of those the change from r²SCAN to HSE06 in the 64-site cell, where both relaxed the forms and the bands. HSE06 had no search of its own. The number of unpaired electrons was held, and a path on which it changes could be lower. A charged cell has a uniform background, and no correction, which would nearly cancel in a barrier. There is no zero-point, thermal, spin–orbit or added dispersion term.", "known_errors": "Against measured barriers of interstitials, r²SCAN missed 13 in covalent semiconductors, mostly silicon, by 0.11 eV on average (at worst 0.75 too low); 5 of H, Li and He in TiO₂, SnO₂ and In₂O₃ by 0.42 eV on average (at worst 1.15 too low); and 10 loosely measured ones, most in nitrides, by 0.43 eV on average (at worst 1.15 too low). HSE06 did about as well. None was of a halogen or in HfO₂, ZrO₂ or Al₂O₃, and a measured barrier can include trapping or be along a harder direction. The search can miss a lower form or path. A second one, with other random starts and twice the effort, moved 3 of 97 barriers by over 0.1 eV. VASP, on the same structures, came within 0.02 eV of 18 r²SCAN barriers of closed-shell defects in hosts with a gap, on average, and 0.11 at worst.", "migration_barrier_eV": {"r2SCAN": 1.2, "HSE06": null}, "r2SCAN_barrier_is_for_travel": "in all three dimensions", "why_null": {"HSE06": "The runs for its lowest form or its highest saddle gave no result."}, "directions": {"about": "These are r²SCAN's as relaxed, and those by extent count from form A. Directions and planes are in the conventional cell, and stand for their equivalents, which together may span more dimensions than one path does. All but the lowest had a lighter search, and so are upper bounds.", "r2SCAN_barriers_by_extent_of_travel_eV": {"in all three dimensions": 1.14}}, "path": {"about": "Structures and energies here are r²SCAN's as relaxed, before the final single points, and energies count from form A. A letter stands for all of a form's copies by symmetry, and a hop may be taken either way. Up to five of the lowest forms are listed, with those on the path. Other atoms than those named may lie well off their sites.", "forms": {"A": {"r2SCAN_energy_eV": 0.0, "is": "V between the sites. Nearest to the guest are 4 Ga at 2.77 to 2.78 Å and 6 Sb at 3.07 to 3.08 Å."}, "B": {"r2SCAN_energy_eV": 0.75, "is": "V between the sites. Nearest to the guest are 4 Sb at 2.75 to 2.79 Å and 6 Ga at 3.08 to 3.12 Å."}, "C": {"r2SCAN_energy_eV": 1.03, "is": "V on a site of Ga, with a displaced Ga atom 2.6 Å from it. Nearest to the guest are 1 Ga at 2.58 Å and 4 Sb at 2.69 to 2.70 Å."}}, "hops": [{"hop": 1, "between": ["A", "B"], "largest_moves": "V by 2.7 Å", "r2SCAN_energies_along_it_eV": [0.0, 0.34, 1.06, 1.14, 1.05, 0.81, 0.75], "is_the_highest": true, "its_moments_or_occupations_change_on_the_way": true}], "a_sequence_of_hops_that_repeats": [1, 1], "at_the_highest_saddle": "Nearest to the guest are 3 Ga at 2.68 to 2.74 Å and 3 Sb at 2.69 to 2.74 Å."}, "r2SCAN_as_relaxed_by_sites_in_the_supercell_eV": {"64": 1.18, "128": 1.14, "64, for the larger cell's form and saddle": 1.18}, "structures": {"about": "The cells are the host's r²SCAN ones. The atoms are those within 4.5 Å of the guest, in Å from it, as r²SCAN relaxed them. The saddle needn't lie beside the lowest form.", "space_group": "F-43m (216)", "conventional_cell_ang": [[6.132, 0.0, 0.0], [0.0, 6.132, 0.0], [0.0, 0.0, 6.132]], "supercell_ang": [[0.0, 12.265, 12.265], [12.265, 0.0, 12.265], [12.265, 12.265, 0.0]], "lowest_form": ["V 0.00 0.00 0.00", "Ga 1.60 1.60 -1.60", "Ga 1.60 -1.60 1.61", "Ga -1.61 1.60 1.61", "Ga -1.61 -1.61 -1.60", "Sb -0.01 0.00 -3.07", "Sb 3.07 0.00 0.00", "Sb -0.01 3.07 0.00", "Sb -0.01 -3.07 0.00", "Sb -0.01 0.00 3.08", "Sb -3.08 0.00 0.00"], "highest_saddle": ["V 0.00 0.00 0.00", "Ga 0.72 -0.63 2.51", "Sb -0.98 -2.33 0.90", "Sb -0.98 0.90 -2.34", "Ga 0.72 2.51 -0.64", "Sb 2.38 0.97 0.96", "Ga -2.56 -0.69 -0.70", "Sb 2.12 -2.11 -2.12", "Ga 0.64 -3.77 -0.65", "Ga 0.64 -0.65 -3.78", "Ga 3.78 -0.63 -0.64", "Sb -0.90 0.90 3.96", "Sb -0.90 3.96 0.89", "Sb -3.98 0.90 0.89", "Ga -2.43 2.43 2.42"]}, "warnings_in_any_run_including_those_set_aside": {"cutoff_below_recommended": "The cutoff of 420 eV is below the recommended 500 eV.", "changed_orbitals": "An atom's p, d or f electrons moved to other orbitals or atoms between two SCF runs.", "neb_electronic_states": "The barrier may be based on energies from two different electronic states.", "neb_end_point": "The last end point has a residual force of 0.0931 eV/Å, so the barrier from this end point is underestimated."}, "run_times": ["a first look at one charge, with several r²SCAN relaxations side by side, in our DFT code (65 atoms): 3,112 s on 16 vCPUs (AMD EPYC).", "a stretch of the search, which is many r²SCAN relaxations and elastic bands, in our DFT code, 5 runs (65 to 129 atoms): 3,485 to 7,078 s each on 32 vCPUs (AMD EPYC).", "r²SCAN single point, in our DFT code, 4 runs (65 atoms): 97 to 145 s each on 16 vCPUs (AMD EPYC).", "r²SCAN single point, at the higher cutoff and on the finer mesh, in our DFT code, 2 runs (129 atoms): 609 to 1,121 s each on 16 vCPUs (AMD EPYC).", "relaxations in r²SCAN and then in HSE06, in our DFT code (65 atoms): 760 s on 16 vCPUs (AMD EPYC).", "elastic bands in r²SCAN and then in HSE06, with their ends' relaxations, in our DFT code, 2 runs (65 atoms): 2,532 to 5,314 s each on 32 vCPUs (AMD EPYC, Intel Xeon)."]}